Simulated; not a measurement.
{"formula": "Nb2WMn", "space_group": "P4/mmm", "property": "relaxed structure and formation energy", "method": {"name": "r²SCAN", "program": "dft", "known_error": "On magnetic metals in our tests, it missed measured formation enthalpies by 0.08 eV per atom and volumes by 2% on average. Its competing phases and elements may have used any of our builds. Put on one zero, their energies agreed within 0.13 meV per atom in nine of ten, but about one magnetic run in fifty ended in another state."}, "notes": ["A learned potential took the relaxation's first steps, and DFT finished it. No distortion of lower symmetry was looked for, except any that an order of spins or orbitals brings, so the crystal may be unstable against one.", "The values with spin–orbit coupling rest on a further run, with no atom moved and the spins started along c. All the others leave it out.", "The hull is built from a list of measured and predicted phases of these elements, in the same method. Most of those were relaxed by a learned potential and then loosely by DFT, which in a few left the potential's cell as it was.", "In our tests the cohesive energies of 22 transition metals missed by 0.4 eV per atom on average, and a compound carries its elements' errors in proportion.", "The states at the Fermi level are averaged over about 0.1 eV.", "The formation energy is relative to bcc Nb, bcc W and antiferromagnetic δ-Mn (lower in r²SCAN than its usual form).", "Our list of phases has no other structure of this formula, so none was compared.", "r²SCAN can give a metal moments that are too large, or that the real one lacks, and can choose the wrong order."], "structure": {"cell": {"a": 4.506, "c": 3.189}, "sites": [["Nb", "2e", 0, 0.5, 0.5], ["W", "1a", 0, 0, 0], ["Mn", "1c", 0.5, 0.5, 0]], "relaxed_in": "r²SCAN", "before_relaxation": {"source": "a calculated one from the Alexandria database", "space_group": "P4/mmm", "cell": {"a": 4.486, "c": 3.173}, "sites": [["Nb", "2e", 0, 0.5, 0.5], ["W", "1a", 0, 0, 0], ["Mn", "1c", 0.5, 0.5, 0]]}}, "values": {"formation_energy_eV_per_atom": 0.037, "energy_above_hull_meV_per_atom": 80, "cohesive_energy_eV_per_atom": 5.98, "band_gap_eV": 0.0, "states_at_fermi_level_per_eV_per_atom": 0.61, "unenhanced_sommerfeld_coefficient_mJ_per_K2_per_mol_of_atoms": 1.43, "density_g_per_cm3": 10.89, "volume_Å3_per_atom": 16.19, "magnetic_order": "antiferromagnetic", "kind_of_order_is_decided_in_this_method": true, "net_moment_μB_per_formula_unit": 0.0, "formation_energy_with_spin_orbit_eV_per_atom": 0.043, "band_gap_with_spin_orbit_eV": 0.0, "states_at_fermi_level_with_spin_orbit_per_eV_per_atom": 0.58, "dimensions_of_bonding": 3, "is_polar": false, "nearest_neighbours_Å": {"Nb–Mn": 2.76, "Nb–W": 2.76}, "neighbours": {"Nb": "4 W at 2.76 Å, 4 Mn at 2.76 Å and 6 Nb at 3.19 Å", "W": "8 Nb at 2.76 Å, 4 Mn at 3.19 Å and 2 W at 3.19 Å", "Mn": "8 Nb at 2.76 Å, 4 W at 3.19 Å and 2 Mn at 3.19 Å"}, "lowest_mixture_of_other_formulas": [{"formula": "NbW", "space_group": "Fd-3m", "share_of_atoms": 0.5, "formation_energy_eV_per_atom": -0.058, "structure_is_from": "OQMD"}, {"formula": "NbMn2", "space_group": "Ama2", "share_of_atoms": 0.375, "formation_energy_eV_per_atom": -0.037}, {"formula": "Nb", "share_of_atoms": 0.125}], "energy_above_that_mixture_meV_per_atom": 80}, "run_times": {"relaxation_and_ground_state": ["The learned potential PET-OMat, first guess at the structure, which DFT may not use (4 atoms): 10 s on 4 vCPUs (AMD EPYC).", "r²SCAN single point, 15 runs: from 6 s (4 atoms, 504 k-points, light settings) to 57 s (16 atoms, 128 k-points, spin-polarised, light settings) on 4 vCPUs (Intel Xeon), summing to 5.0 min.", "r²SCAN single point (16 atoms, 128 k-points, spin-polarised, light settings): 24 s on 16 vCPUs (Intel Xeon).", "r²SCAN relaxation, 4 runs (4 atoms): from 10 s (588 k-points, 5 steps) to 45 s (504 k-points, spin-polarised, 12 steps) on 4 vCPUs (Intel Xeon), summing to 91 s.", "r²SCAN relaxation, 5 runs: from 11 s (4 atoms, 3,328 k-points, 5 steps) to 83 s (4 atoms, 3,328 k-points, spin-polarised, 5 steps) on 16 vCPUs (Intel Xeon), summing to 3.5 min.", "r²SCAN single point, 2 runs (spin-polarised, light settings): 15 s (4 atoms, 432 k-points) and 3.2 min (8 atoms, 252 k-points) on 4 vCPUs (Intel Xeon).", "r²SCAN single point (4 atoms, 3,328 k-points, spin-polarised): 84 s on 16 vCPUs (Intel Xeon).", "r²SCAN relaxation, 3 runs (spin-polarised): from 52 s (4 atoms, 588 k-points, 5 steps) to 5.3 min (4 atoms, 3,328 k-points, 4 steps) on 16 vCPUs (Intel Xeon), summing to 8.5 min.", "r²SCAN single point with band energies (8 atoms, 640 k-points, bands at 182 k-points, spin-polarised): 15 s on 16 vCPUs (Intel Xeon).", "r²SCAN single point with density of states (8 atoms, 225 k-points, 1,800-point k-mesh for the density of states, spin-polarised): 15 s on 16 vCPUs (Intel Xeon).", "r²SCAN+SOC single point with density of states (8 atoms, 225 k-points, 1,800-point k-mesh for the density of states): 30 s on 16 vCPUs (Intel Xeon).", "Together these used 4.6 vCPU-hours."]}}